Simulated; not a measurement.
{"formula": "AgPaSiO5", "space_group": "C2/c", "property": "Bader charges", "method": {"name": "r²SCAN, with Bader's analysis of the density", "program": "our DFT code", "known_error": "In our tests on over 100 crystals, our DFT code's and VASP's mean charges of an element differed by 0.01 e in the median, and by about 0.3 e at most, in perchlorates, where our DFT code's match a calculation with all the electrons."}, "notes": ["Sites are numbered by element in the order of the structure's list, and are given only where an element's atoms differ by 0.05 e or more.", "A Bader charge is not an oxidation state: in a salt it's usually smaller, and in an alloy it also counts how the atoms share the space.", "Our own script averages the atoms' charges, and gives any maximum of the density on a bond between two like atoms of a non-metal or metalloid to those atoms.", "The values leave out spin–orbit coupling.", "The remaining notes are on the crystal's structure and ground state.", "Few compounds of Pa have been made, so a missing competing phase is likelier than usual.", "Where empty 5f levels set the gap, that in r²SCAN can be far narrower than a hybrid functional's, and we haven't tested it against measurement.", "With spin–orbit coupling a gap in r²SCAN is usually too narrow, so it needn't be nearer the real one than the gap without."], "values": {"mean_charges_e": {"Ag": 0.7, "Pa": 3.08, "Si": 3.32, "O": -1.42}, "charges_of_unlike_sites_e": {"O1": -1.18, "O2": -1.47, "O3": -1.49}, "mean_basin_volumes_Å3": {"Ag": 21.7, "Pa": 15.7, "Si": 2.9, "O": 16.1}}, "structure": {"cell": {"a": 7.52, "b": 8.918, "c": 8.167, "beta": 117.95}, "sites": [["Ag", "4e", 0, 0.0793, 0.25], ["Pa", "4c", 0.25, 0.25, 0], ["Si", "4e", 0, 0.42, 0.25], ["O", "4e", 0, 0.831, 0.25], ["O", "8f", 0.0507, 0.3081, 0.1186], ["O", "8f", 0.1927, 0.4736, 0.8755]], "relaxed_in": "r²SCAN", "starting_structure": "a calculated one from the Alexandria database"}, "ground_state": {"method": "r²SCAN", "program": "our DFT code", "energy_above_hull_meV_per_atom": 32, "magnetic_order": "none"}, "run_times": {"this_property": ["Our DFT code, r²SCAN single point with Bader charges (16 atoms, 180 k-points): 18 s on 16 vCPUs (Intel Xeon)."]}}